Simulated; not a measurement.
{"formula": "BaGa2As2", "space_group": "P2_1/c", "property": "infrared spectrum", "method": {"name": "r²SCAN+rVV10, from the harmonic vibrations at Γ and the Born charges, with the response to a field in r²SCAN", "program": "dft", "known_error": "In our tests of r²SCAN on 200 measured infrared and Raman lines of 41 crystals, half of the frequencies were within 1.6% and nine in ten within 7%, soft ones worst, but no intensity was compared with a measurement."}, "notes": ["By symmetry, the optical modes are 15Ag + 15Bg, seen in Raman spectra alone; and 14Au + 13Bu, seen in infrared spectra alone.", "Only a few kinds of bond are examined in naming a mode's motion, so it may also stretch others.", "The lines are at their harmonic, transverse frequencies. Stability away from Γ wasn't calculated. Intensities are areas, averaged over directions and for a mole of the formula as it's written. A relative one has the largest as 100, and is null where symmetry forbids the line. Brackets give the direction of the field that is absorbed. Only the main shares of the kinetic energy are given.", "The remaining notes are on the crystal's structure and ground state.", "The gap in r²SCAN+rVV10 is typically 20 to 30% too narrow, by our tests."], "caution": "The crystal's structure or ground state is in some doubt; see the notes after the results.", "values": {"infrared_active_lines": 27, "strongest_line_cm-1": 158, "its_intensity_km_per_mol": 284, "total_intensity_km_per_mol": 1225, "highest_polar_longitudinal_frequency_cm-1": 255, "lines": [{"frequency_cm-1": 41, "symmetry": "Ag", "relative_intensity": null, "raman_active": true, "kinetic_energy": "Ba 51%, As 33%, Ga 17%"}, {"frequency_cm-1": 46, "symmetry": "Bg", "relative_intensity": null, "raman_active": true, "kinetic_energy": "Ba 56%, As 23%, Ga 21%"}, {"frequency_cm-1": 57, "symmetry": "Au (∥ b)", "relative_intensity": 0, "raman_active": false, "kinetic_energy": "Ba 62%, Ga 20%, As 18%"}, {"frequency_cm-1": 65, "symmetry": "Ag", "relative_intensity": null, "raman_active": true, "kinetic_energy": "Ba 48%, As 29%, Ga 23%"}, {"frequency_cm-1": 66, "symmetry": "Au (∥ b)", "relative_intensity": 0, "raman_active": false, "kinetic_energy": "Ba 87%"}, {"frequency_cm-1": 70, "symmetry": "Ag", "relative_intensity": null, "raman_active": true, "kinetic_energy": "Ba 84%"}, {"frequency_cm-1": 72, "symmetry": "Bu (⊥ b)", "relative_intensity": 4, "raman_active": false, "kinetic_energy": "Ba 70%, As 17%"}, {"frequency_cm-1": 72, "symmetry": "Bg", "relative_intensity": null, "raman_active": true, "kinetic_energy": "Ba 74%"}, {"frequency_cm-1": 79, "symmetry": "Bg", "relative_intensity": null, "raman_active": true, "kinetic_energy": "Ba 73%, As 17%"}, {"frequency_cm-1": 80, "symmetry": "Au (∥ b)", "relative_intensity": 5, "raman_active": false, "kinetic_energy": "Ba 37%, Ga 34%, As 29%"}, {"frequency_cm-1": 85, "symmetry": "Bu (⊥ b)", "relative_intensity": 16, "raman_active": false, "kinetic_energy": "Ba 65%, Ga 23%"}, {"frequency_cm-1": 87, "symmetry": "Ag", "relative_intensity": null, "raman_active": true, "kinetic_energy": "Ga 66%, As 30%"}, {"frequency_cm-1": 91, "symmetry": "Ag", "relative_intensity": null, "raman_active": true, "kinetic_energy": "Ba 43%, Ga 34%, As 24%"}, {"frequency_cm-1": 91, "symmetry": "Au (∥ b)", "relative_intensity": 3, "raman_active": false, "kinetic_energy": "Ga 40%, Ba 33%, As 27%"}, {"frequency_cm-1": 92, "symmetry": "Bg", "relative_intensity": null, "raman_active": true, "kinetic_energy": "Ba 36%, Ga 34%, As 30%"}, {"frequency_cm-1": 92, "symmetry": "Bu (⊥ b)", "relative_intensity": 49, "raman_active": false, "kinetic_energy": "Ba 59%, As 23%, Ga 18%"}, {"frequency_cm-1": 97, "symmetry": "Au (∥ b)", "relative_intensity": 0, "raman_active": false, "kinetic_energy": "Ga 49%, Ba 26%, As 25%"}, {"frequency_cm-1": 99, "symmetry": "Ag", "relative_intensity": null, "raman_active": true, "kinetic_energy": "Ba 49%, Ga 34%, As 17%"}, {"frequency_cm-1": 99, "symmetry": "Bg", "relative_intensity": null, "raman_active": true, "kinetic_energy": "Ga 72%, As 18%"}, {"frequency_cm-1": 107, "symmetry": "Ag", "relative_intensity": null, "raman_active": true, "kinetic_energy": "Ga 52%, As 45%"}, {"frequency_cm-1": 107, "symmetry": "Bg", "relative_intensity": null, "raman_active": true, "kinetic_energy": "As 48%, Ga 44%"}, {"frequency_cm-1": 110, "symmetry": "Au (∥ b)", "relative_intensity": 0, "raman_active": false, "kinetic_energy": "As 48%, Ga 41%"}, {"frequency_cm-1": 111, "symmetry": "Bu (⊥ b)", "relative_intensity": 4, "raman_active": false, "kinetic_energy": "Ga 54%, As 37%"}, {"frequency_cm-1": 113, "symmetry": "Bu (⊥ b)", "relative_intensity": 5, "raman_active": false, "kinetic_energy": "Ga 48%, As 46%"}, {"frequency_cm-1": 116, "symmetry": "Ag", "relative_intensity": null, "raman_active": true, "kinetic_energy": "Ga 47%, As 46%"}, {"frequency_cm-1": 119, "symmetry": "Bu (⊥ b)", "relative_intensity": 2, "raman_active": false, "kinetic_energy": "Ga 43%, As 35%, Ba 22%"}, {"frequency_cm-1": 124, "symmetry": "Au (∥ b)", "relative_intensity": 2, "raman_active": false, "kinetic_energy": "As 63%, Ga 34%"}, {"frequency_cm-1": 125, "symmetry": "Bg", "relative_intensity": null, "raman_active": true, "kinetic_energy": "Ga 47%, As 44%"}, {"frequency_cm-1": 130, "symmetry": "Bg", "relative_intensity": null, "raman_active": true, "kinetic_energy": "As 42%, Ga 38%, Ba 20%"}, {"frequency_cm-1": 149, "symmetry": "Bu (⊥ b)", "relative_intensity": 0, "raman_active": false, "kinetic_energy": "As 80%, Ga 18%"}, {"frequency_cm-1": 153, "symmetry": "Bg", "relative_intensity": null, "raman_active": true, "kinetic_energy": "As 67%, Ga 27%"}, {"frequency_cm-1": 158, "symmetry": "Au (∥ b)", "relative_intensity": 100, "raman_active": false, "kinetic_energy": "As 66%, Ga 30%"}, {"frequency_cm-1": 163, "symmetry": "Ag", "relative_intensity": null, "raman_active": true, "kinetic_energy": "As 74%, Ga 23%"}, {"frequency_cm-1": 172, "symmetry": "Ag", "relative_intensity": null, "raman_active": true, "kinetic_energy": "As 75%, Ga 20%", "motion": "stretches Ga–As"}, {"frequency_cm-1": 175, "symmetry": "Bg", "relative_intensity": null, "raman_active": true, "kinetic_energy": "As 67%, Ga 31%", "motion": "stretches Ga–As"}, {"frequency_cm-1": 176, "symmetry": "Au (∥ b)", "relative_intensity": 28, "raman_active": false, "kinetic_energy": "As 78%, Ga 20%"}, {"frequency_cm-1": 176, "symmetry": "Bu (⊥ b)", "relative_intensity": 4, "raman_active": false, "kinetic_energy": "As 63%, Ga 36%", "motion": "stretches Ga–As"}, {"frequency_cm-1": 189, "symmetry": "Bu (⊥ b)", "relative_intensity": 60, "raman_active": false, "kinetic_energy": "As 57%, Ga 41%", "motion": "stretches Ga–As"}, {"frequency_cm-1": 189, "symmetry": "Au (∥ b)", "relative_intensity": 3, "raman_active": false, "kinetic_energy": "Ga 52%, As 46%", "motion": "stretches Ga–As"}, {"frequency_cm-1": 191, "symmetry": "Ag", "relative_intensity": null, "raman_active": true, "kinetic_energy": "Ga 50%, As 47%", "motion": "stretches Ga–As"}, {"frequency_cm-1": 199, "symmetry": "Bg", "relative_intensity": null, "raman_active": true, "kinetic_energy": "As 50%, Ga 49%", "motion": "stretches Ga–As"}, {"frequency_cm-1": 203, "symmetry": "Ag", "relative_intensity": null, "raman_active": true, "kinetic_energy": "As 51%, Ga 48%", "motion": "stretches Ga–As"}, {"frequency_cm-1": 204, "symmetry": "Au (∥ b)", "relative_intensity": 10, "raman_active": false, "kinetic_energy": "As 56%, Ga 43%", "motion": "stretches Ga–As"}, {"frequency_cm-1": 205, "symmetry": "Bg", "relative_intensity": null, "raman_active": true, "kinetic_energy": "As 72%, Ga 26%", "motion": "stretches Ga–As"}, {"frequency_cm-1": 208, "symmetry": "Au (∥ b)", "relative_intensity": 12, "raman_active": false, "kinetic_energy": "Ga 56%, As 44%", "motion": "stretches Ga–As"}, {"frequency_cm-1": 210, "symmetry": "Bu (⊥ b)", "relative_intensity": 42, "raman_active": false, "kinetic_energy": "As 54%, Ga 45%", "motion": "stretches Ga–As"}, {"frequency_cm-1": 211, "symmetry": "Bg", "relative_intensity": null, "raman_active": true, "kinetic_energy": "Ga 50%, As 48%", "motion": "stretches Ga–As"}, {"frequency_cm-1": 214, "symmetry": "Ag", "relative_intensity": null, "raman_active": true, "kinetic_energy": "As 54%, Ga 46%", "motion": "stretches Ga–As"}, {"frequency_cm-1": 217, "symmetry": "Bu (⊥ b)", "relative_intensity": 34, "raman_active": false, "kinetic_energy": "Ga 55%, As 45%", "motion": "stretches Ga–As"}, {"frequency_cm-1": 219, "symmetry": "Bu (⊥ b)", "relative_intensity": 35, "raman_active": false, "kinetic_energy": "Ga 58%, As 41%", "motion": "stretches Ga–As"}, {"frequency_cm-1": 222, "symmetry": "Au (∥ b)", "relative_intensity": 3, "raman_active": false, "kinetic_energy": "Ga 64%, As 36%", "motion": "stretches Ga–As"}, {"frequency_cm-1": 222, "symmetry": "Ag", "relative_intensity": null, "raman_active": true, "kinetic_energy": "Ga 51%, As 49%", "motion": "stretches Ga–As"}, {"frequency_cm-1": 224, "symmetry": "Bg", "relative_intensity": null, "raman_active": true, "kinetic_energy": "Ga 57%, As 42%", "motion": "stretches Ga–As"}, {"frequency_cm-1": 245, "symmetry": "Bu (⊥ b)", "relative_intensity": 6, "raman_active": false, "kinetic_energy": "Ga 80%, As 20%", "motion": "stretches Ga–As"}, {"frequency_cm-1": 254, "symmetry": "Ag", "relative_intensity": null, "raman_active": true, "kinetic_energy": "Ga 82%, As 18%", "motion": "stretches Ga–As"}, {"frequency_cm-1": 255, "symmetry": "Au (∥ b)", "relative_intensity": 2, "raman_active": false, "kinetic_energy": "Ga 82%, As 18%", "motion": "stretches Ga–As"}, {"frequency_cm-1": 257, "symmetry": "Bg", "relative_intensity": null, "raman_active": true, "kinetic_energy": "Ga 82%, As 18%", "motion": "stretches Ga–As"}]}, "structure": {"cell": {"a": 7.475, "b": 9.888, "c": 7.627, "beta": 115.39}, "sites": [["Ba", "4e", 0.0867, 0.1009, 0.2808], ["Ga", "4e", 0.4378, 0.0137, 0.7593], ["Ga", "4e", 0.4446, 0.7101, 0.8691], ["As", "4e", 0.2351, 0.6805, 0.0488], ["As", "4e", 0.2881, 0.1106, 0.9695]], "relaxed_in": "r²SCAN+rVV10", "starting_structure": "a measured one from the Crystallography Open Database"}, "ground_state": {"method": "r²SCAN+rVV10", "program": "dft", "energy_above_hull_meV_per_atom": 0, "magnetic_order": "none"}, "notes_on_the_results": {"notes": ["The Born charges, as means over directions and each element's atoms, are 3.11 for Ba, 1.54 for Ga and −3.09 for As. A line's dipole needn't follow from the mean Born charges, since their principal values run from 2.65 to 3.91 for Ba, from 0.48 to 2.36 for Ga and from −3.67 to −2.42 for As.", "The remaining notes are on the crystal's structure and ground state.", "Learned potentials relaxed some other structures of this formula and put them higher, and DFT didn't calculate them, so one may still be lower."]}, "run_times": {"this_property": ["r²SCAN+rVV10 finite-difference Γ-point phonons with their ground state (20 atoms, 45 k-points): 4.7 min on 16 vCPUs (AMD EPYC).", "r²SCAN DFPT permittivity and Born charges with their ground state (20 atoms, 45 k-points, 144-point k-mesh for the density and further k-points of its own for the field's response): 4.7 min on 16 vCPUs (AMD EPYC).", "Together these used 2.5 vCPU-hours."]}}